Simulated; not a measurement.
{"material": "amorphous Ge₃₈Se₆₂", "family": "infrared chalcogenide glasses", "design": {"base": "Se", "second": "Ge", "second_percent": 38, "third": null, "third_percent": 0, "fourth": null, "fourth_percent": 0}, "nominal_atomic_percent": {"Ge": 38.0, "Se": 62.0}, "method": "One cell of this glass, which learned potentials quenched from the melt and DFT then relaxed. One cell's values scatter about the glass's. The melts were cooled under a load, which was chosen to bring six trial glasses near their measured densities. So fast a quench leaves more disorder than a real glass has, and the composition may really crystallise or unmix. VASP then calculated the cells in r²SCAN+rVV10 at one k-point, without spin. A learned potential proposes how the ions follow a strain or a field, and directions in which it slides are pinned. That can leave one cell's modulus a fifth too high. The moduli are Voigt's averages, an upper bound. Neighbours are counted within 0.4 Å of the sum of their covalent radii but not across four-membered rings, and their means are over the atoms. The mean bond length averages each kind of bond's median. The formation energy is from the elements' crystals and molecules, with no correction. The electrons' responses are plain r²SCAN's. The spectrum is of independent electrons on a finer mesh, with the empty bands raised by HSE06's shift. Tauc's line is fitted where α is 100,000 to 400,000 per cm. The index is at 1550 nm, from that spectrum alone. The index leaves out the defects' absorption, below the Tauc gap or under 0.25 eV in r²SCAN. A nearly gapless cell's index can be a fifth from the others'.", "check_against_measurements": {"summary": "Against measurements on chalcogenide films and glasses, this method's mean error, and its root-mean-square error in a change, were: density 3% low and 4% (32 cases, and 1 with no value); Young's modulus 14% low and 20% (32 cases); index 7% high and 11% (18 cases); dielectric constant κ 4% high and 24% (8 cases, and 2 with no value); Tauc gap 22% low and 29% (27 cases). Over amorphous materials of all sorts, they were 1% high and 2% for 50 bond lengths, and 1% high and 13% for 53 coordination numbers. Between like materials the Tauc gap did no better than predicting no change. There were too few cases to judge dielectric constant κ. No formation energy or thermal conductivity was compared.", "properties": {"density": {"bar": "met", "least_change_taken_as_resolved": "10%"}, "Young's modulus": {"bar": "missed, with an error in a change of 20%, against a bar of 13% and 44% for predicting no change", "least_change_taken_as_resolved": "22%"}, "refractive index": {"bar": "missed, with an error in a change of 11%, against a bar of 3.5% and 22% for predicting no change", "least_change_taken_as_resolved": "13%"}, "mean bond length": {"bar": "missed, with an error in a change of 2.7% among films, against a bar of 2% and 22% for predicting no change", "least_change_taken_as_resolved": "4%"}, "mean coordination number": {"bar": "missed, with an error in a change of 13% (15% among films), against a bar of 10% and 69% for predicting no change", "least_change_taken_as_resolved": "17%"}}, "failed": {"Tauc gap, between like materials": "an error in a change of 29%, against a bar of 9% and 24% for predicting no change"}}, "atoms_in_the_cell": {"Ge": 38, "Se": 62}, "density_g_per_cm3": 4.52, "youngs_modulus_gpa": 25.734, "mean_coordination": 2.72, "mean_bond_length_angstrom": 2.402, "formation_energy_ev_per_atom": -0.183, "bulk_modulus_gpa": 18.295, "shear_modulus_gpa": 10.167, "failures": [], "structure_from_the_learned_potential": {"cubic_cell_side_angstrom": 14.096, "positions_angstrom": {"Ge": [[13.572, 10.423, 4.694], [5.591, 1.325, 8.97], [4.92, 11.145, 0.221], [7.773, 0.101, 7.236], [10.478, 2.502, 6.246], [6.872, 3.177, 11.924], [5.192, 13.477, 4.71], [8.359, 8.183, 8.87], [2.716, 2.814, 7.356], [13.98, 3.292, 6.147], [9.053, 6.445, 12.381], [1.056, 7.262, 10.96], [7.943, 13.911, 13.086], [1.394, 12.702, 2.332], [1.608, 2.277, 0.841], [6.71, 10.865, 6.421], [12.895, 10.7, 1.219], [7.758, 11.537, 1.517], [12.345, 12.703, 7.009], [5.643, 0.564, 13.933], [7.401, 7.105, 5.757], [12.981, 2.854, 3.872], [1.475, 8.646, 2.536], [6.301, 5.59, 2.334], [2.814, 5.273, 2.807], [9.512, 4.693, 3.619], [3.471, 8.827, 9.523], [11.665, 12.657, 12.387], [8.844, 7.989, 1.88], [12.403, 4.412, 11.198], [6.072, 8.06, 11.2], [1.362, 4.536, 13.794], [11.884, 11.953, 9.407], [13.173, 1.671, 12.62], [1.022, 9.432, 7.592], [1.703, 9.04, 0.142], [3.363, 1.622, 2.528], [11.645, 8.922, 7.57]], "Se": [[4.373, 5.02, 1.033], [2.984, 3.339, 4.151], [11.965, 4.049, 7.223], [10.349, 7.071, 0.205], [0.688, 5.506, 1.859], [0.765, 11.198, 14.004], [6.889, 5.487, 12.718], [12.847, 12.316, 2.96], [8.778, 2.135, 12.783], [13.084, 8.603, 2.399], [13.82, 1.491, 2.117], [0.707, 1.302, 6.992], [9.969, 12.594, 10.762], [5.985, 1.582, 6.586], [8.567, 3.719, 5.552], [1.434, 4.933, 6.68], [9.798, 1.073, 8.005], [2.153, 10.66, 3.607], [12.633, 2.194, 10.373], [8.715, 13.651, 1.387], [6.591, 7.764, 1.369], [2.979, 7.383, 3.883], [7.098, 10.786, 13.432], [13.559, 12.742, 10.97], [3.167, 8.534, 7.19], [9.437, 7.09, 4.031], [9.395, 10.187, 2.588], [3.354, 6.7, 10.69], [5.792, 5.56, 4.614], [5.573, 11.3, 2.52], [6.577, 3.389, 9.563], [5.145, 10.238, 10.186], [1.26, 0.83, 13.023], [10.102, 4.95, 10.865], [11.221, 10.67, 13.636], [2.723, 14.077, 4.191], [0.13, 7.63, 13.076], [3.935, 9.083, 13.534], [6.444, 6.883, 8.929], [0.619, 11.695, 6.946], [1.168, 9.574, 10.056], [4.616, 11.932, 6.594], [2.538, 2.964, 9.818], [6.272, 9.116, 4.943], [13.817, 5.732, 9.768], [5.671, 1.301, 2.136], [11.16, 10.688, 6.041], [11.33, 1.228, 4.459], [10.129, 7.107, 7.675], [11.964, 9.56, 9.795], [11.589, 0.399, 13.859], [11.803, 4.772, 3.034], [3.38, 0.801, 9.65], [6.893, 13.47, 9.332], [13.61, 7.855, 6.708], [4.766, 2.388, 12.667], [8.227, 10.475, 8.272], [8.148, 4.192, 1.755], [12.915, 3.966, 13.531], [3.812, 13.064, 13.557], [8.735, 8.6, 11.251], [8.139, 12.621, 5.494]]}}, "structure_relaxed_by_dft": {"cubic_cell_side_angstrom": 14.116, "positions_angstrom": {"Ge": [[13.47, 10.338, 4.639], [5.525, 1.334, 9.018], [4.913, 11.184, 0.218], [7.784, 0.176, 7.296], [10.473, 2.554, 6.326], [6.859, 3.189, 11.924], [5.325, 13.53, 4.716], [8.38, 8.245, 8.92], [2.69, 2.788, 7.436], [13.98, 3.341, 6.2], [9.057, 6.448, 12.431], [1.128, 7.252, 10.937], [8.001, 13.914, 13.092], [1.371, 12.657, 2.404], [1.599, 2.258, 0.902], [6.829, 10.93, 6.432], [12.882, 10.711, 1.237], [7.767, 11.581, 1.522], [12.222, 12.637, 6.952], [5.702, 0.555, 13.945], [7.418, 7.105, 5.767], [13.004, 2.846, 3.953], [1.464, 8.598, 2.532], [6.319, 5.611, 2.306], [2.854, 5.266, 2.759], [9.531, 4.687, 3.622], [3.507, 8.918, 9.417], [11.654, 12.677, 12.414], [8.863, 8.014, 1.899], [12.433, 4.412, 11.246], [6.052, 8.091, 11.227], [1.361, 4.501, 13.787], [11.828, 11.968, 9.399], [13.167, 1.646, 12.676], [0.974, 9.422, 7.521], [1.706, 9.071, 0.156], [3.424, 1.626, 2.518], [11.651, 8.871, 7.563]], "Se": [[4.417, 5.017, 0.978], [2.984, 3.356, 4.137], [11.962, 4.127, 7.268], [10.367, 7.095, 0.219], [0.729, 5.579, 1.81], [0.77, 11.253, 14.103], [6.884, 5.501, 12.732], [12.8, 12.294, 3.03], [8.769, 2.15, 12.763], [13.059, 8.568, 2.331], [13.889, 1.434, 2.253], [0.65, 1.314, 7.0], [9.936, 12.579, 10.802], [5.937, 1.596, 6.628], [8.555, 3.71, 5.544], [1.458, 4.958, 6.699], [9.749, 1.23, 8.136], [2.109, 10.614, 3.652], [12.579, 2.178, 10.431], [8.743, 13.687, 1.421], [6.602, 7.803, 1.38], [3.073, 7.376, 3.822], [7.105, 10.817, 13.458], [13.518, 12.803, 10.938], [3.172, 8.684, 7.075], [9.484, 7.088, 4.038], [9.396, 10.215, 2.6], [3.409, 6.736, 10.498], [5.775, 5.605, 4.586], [5.577, 11.38, 2.521], [6.489, 3.434, 9.579], [5.185, 10.295, 10.128], [1.217, 0.799, 13.103], [10.147, 5.004, 10.89], [11.239, 10.666, 13.637], [2.871, 14.055, 4.179], [0.2, 7.617, 13.059], [3.925, 9.127, 13.525], [6.48, 6.917, 8.933], [0.516, 11.674, 6.86], [1.185, 9.575, 9.981], [4.72, 11.983, 6.574], [2.415, 2.924, 9.905], [6.351, 9.163, 4.984], [14.067, 5.515, 9.844], [5.731, 1.372, 2.113], [11.105, 10.58, 5.976], [11.366, 1.216, 4.6], [10.103, 7.09, 7.738], [11.972, 9.573, 9.773], [11.612, 0.353, 13.946], [11.802, 4.697, 2.993], [3.314, 0.772, 9.653], [6.883, 13.53, 9.383], [13.604, 7.769, 6.715], [4.773, 2.342, 12.636], [8.344, 10.529, 8.277], [8.187, 4.239, 1.723], [12.93, 3.952, 13.584], [3.842, 13.105, 13.529], [8.709, 8.625, 11.314], [8.313, 12.704, 5.587]]}}, "run_times": ["melt and quench on a learned NEP in LAMMPS, and an anneal on PET-MAD-S 1.6, 6 runs (100 atoms): 821 to 847 s each on 4 vCPUs (AMD EPYC).", "r²SCAN+rVV10 relaxation in VASP, 6 runs (100 atoms): 348 to 2,432 s each on 16 vCPUs (AMD EPYC, Intel Xeon).", "r²SCAN response to a field in VASP, 4 runs (100 atoms): 1,150 to 2,732 s each on 16 vCPUs (AMD EPYC, Intel Xeon).", "r²SCAN+rVV10 force constants in VASP, 4 runs (100 atoms): 336 to 607 s each on 16 vCPUs (AMD EPYC).", "r²SCAN+rVV10 elastic constants in VASP, 6 runs (100 atoms): 732 to 1,414 s each on 16 vCPUs (AMD EPYC, Intel Xeon).", "HSE06 levels in VASP, 4 runs (100 atoms): 154 to 227 s each on 16 vCPUs (AMD EPYC, Intel Xeon).", "r²SCAN optical spectrum in VASP, 4 runs (100 atoms): 423 to 670 s each on 16 vCPUs (AMD EPYC, Intel Xeon)."]}